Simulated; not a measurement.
{"formula": "ZnGeN2", "space_group": "I-42d", "property": "surface energy and band edges", "of": {"face": "(1 1 0)", "termination": "N, with ZnGe at 0.10 Å beneath it as cut"}, "method": {"name": "r²SCAN on a slab, with HSE06 for the band edges that are marked so", "program": "dft", "known_error": "In our tests on ten faces, ionisation energies were on average 0.4 eV off in HSE06 and 0.8 in r²SCAN, and up to 1.1 and 1.7 too low (MgO), and seven faces' affinities 0.3 and 0.4 eV off on average, and up to 0.9 and 1.2; the surface energy is untested."}, "notes": ["The band edges are the crystal's own, and leave out the face's states in the gap.", "The cut breaks 7.1 Ge–N (1.86 Å) and 7.1 Zn–N (2.03 Å) bonds per nm², for the two new faces together.", "The slab is bare and stoichiometric. A learned potential (PET-OMat) chose its cut and starting positions, from which r²SCAN relaxed it, with its middle held. A reconstruction may have been missed.", "The remaining notes are on the crystal's structure and ground state.", "The gap in r²SCAN is typically 20 to 30% too narrow, by our tests."], "values": {"surface_energy_J_per_m2": 1.94, "ionisation_energy_eV": 6.18, "electron_affinity_eV": 4.14, "ionisation_energy_hse06_eV": 6.71, "electron_affinity_hse06_eV": 3.7, "gap_at_face_eV": 1.87, "filled_surface_states_above_valence_top_eV": 0.18, "tensile_surface_stress_averaged_over_directions_N_per_m": -0.2, "outer_atoms_move_out_from_slab_middle_A": {"N": 0.09}}, "structure": {"cell": {"a": 4.552, "c": 8.742}, "sites": [["Zn", "4a", 0, 0, 0], ["Ge", "4b", 0, 0, 0.5], ["N", "8d", 0.2823, 0.25, 0.125]], "relaxed_in": "r²SCAN", "starting_structure": "a calculated one from the Alexandria database", "slab": {"atoms": 48, "thickness_A": 19.3, "surface_cell": {"a": 5.43, "b": 5.43, "gamma": 107.3}}}, "ground_state": {"method": "r²SCAN", "program": "dft", "energy_above_hull_meV_per_atom": 6, "magnetic_order": "none"}, "notes_on_the_results": {"notes": ["The remaining notes are on the crystal's structure and ground state.", "The crystal lies 6 meV per atom above another structure of this formula, a measured one (COD 1528213) in space group Pna2_1."]}, "run_times": {"this_property": ["The learned potential PET-OMat, first guess at the structure, which DFT may not use (8 atoms): 8 s on 4 vCPUs (Intel Xeon).", "The learned potential PET-OMat, screening and relaxations of candidate slabs, 4 runs (at most 128 atoms): from 43 s (1 face) to 7.2 min (13 faces) on 16 vCPUs, summing to 11 min.", "r²SCAN relaxation in a fixed cell, 5 runs (cell with vacuum): from 10 s (32 atoms, 9 k-points, 4 steps) to 97 s (80 atoms, 32 k-points, 4 steps) on 16 vCPUs (AMD EPYC), summing to 3.4 min.", "r²SCAN single point, 10 runs: from 8 s (8 atoms, 128 k-points) to 1.8 min (8 atoms, 2,340 k-points) on 4 vCPUs (AMD EPYC), summing to 6.1 min.", "r²SCAN single point, 13 runs: from 20 s (40 atoms, 25 k-points, cell with vacuum) to 4.1 min (80 atoms, 72 k-points, cell with vacuum) on 16 vCPUs (AMD EPYC), summing to 15 min.", "r²SCAN single point with band energies, 2 runs (cell with vacuum): 56 s (48 atoms, 16 k-points, bands at 38 k-points) and 3.0 min (80 atoms, 72 k-points, bands at 18 k-points) on 16 vCPUs (AMD EPYC).", "r²SCAN single point with band energies, 2 runs (8 atoms, bands at 1 k-point): 5 s (75 k-points) and 6 s (5×5×5 k-mesh) on 4 vCPUs (AMD EPYC).", "HSE06 single point (8 atoms, 5×5×5 k-mesh): 7 s on 16 vCPUs (AMD EPYC).", "HSE06 single point, 2 runs (cell with vacuum): 39 s (32 atoms, 9 k-points) and 3.1 min (48 atoms, 15 k-points) on 16 vCPUs (AMD EPYC).", "Together these used 10 vCPU-hours.", "These runs were for 6 cuts of its faces together."]}}